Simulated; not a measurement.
{"formula": "La2IrS", "space_group": "R-3m", "property": "electric field gradients and quadrupole couplings", "method": {"name": "r²SCAN+rVV10", "program": "dft", "known_error": "These runs use's own PAW data, which differ from the ground state's."}, "notes": ["The gradients are for atoms at rest. Vzz is the tensor's principal value of largest size. A coupling is the size of eQVzz/h, for the isotope's tabulated quadrupole moment Q (Stone, IAEA, INDC(NDS)-0833, 2021).", "Spin–orbit coupling is left out, which can move the gradients at and beside Ir. In our tests it moved some heavy elements' by next to nothing, and Bi's in Bi₂Se₃ by over half."], "caution": "Some of these results are doubtful; see the notes after them.", "values": {"sites": {"La": {"Vzz_1e21_V_per_m2": -3.47, "asymmetry": 0.0, "isotope": "139La", "quadrupole_coupling_size_MHz": 17.3, "highest_NQR_line_MHz": 3.7}, "Ir": {"Vzz_1e21_V_per_m2": -11.8, "asymmetry": 0.0, "Vzz_axis": "along c", "isotope": "191Ir", "quadrupole_coupling_size_MHz": 232, "highest_NQR_line_MHz": 116}, "S": {"Vzz_1e21_V_per_m2": -0.08, "asymmetry": 0.0, "isotope": "33S", "quadrupole_coupling_size_MHz": 0.127, "highest_NQR_line_MHz": 0.063}}}, "structure": {"cell": {"a": 4.119, "c": 21.319}, "sites": [["La", "6c", 0, 0, 0.2552], ["Ir", "3a", 0, 0, 0], ["S", "3b", 0, 0, 0.5]], "relaxed_in": "r²SCAN+rVV10", "starting_structure": "a calculated one from the Alexandria database"}, "ground_state": {"method": "r²SCAN+rVV10", "program": "dft", "energy_above_hull_meV_per_atom": 60, "magnetic_order": "none"}, "notes_on_the_results": {"notes": ["By Löwdin's projections in the DFT code, Ir's d orbitals hold 8.23 electrons, and dxy + dx²−y² − (dxz + dyz)/2 − dz² is +0.01, with z along the axis of Vzz. These counts move charge from anions to cations, so they compare only between sites with like neighbours, and to about 0.03 electron. A positive imbalance makes Vzz more positive, but uneven p orbitals, which aren't counted, often outweigh it.", "The gradient at Ir is less sure than the known error says.", "At La and S, a coarser mesh of k-points may change the gradient by up to a quarter, or by 0.04 × 10²¹ V/m² where it is small."]}, "run_times": {"this_property": ["r²SCAN+rVV10 single point with electric field gradients (4 atoms, 10,800 k-points): 1.7 min on 4 vCPUs (Intel Xeon).", "r²SCAN+rVV10 single point with electric field gradients on a coarser k-mesh as a check (4 atoms, 4,000 k-points): 55 s on 4 vCPUs (Intel Xeon).", "r²SCAN+rVV10 single point (4 atoms, 2,048 k-points): 26 s on 4 vCPUs (AMD EPYC).", "Together these used 12 vCPU-minutes."]}}